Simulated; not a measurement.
{"formula": "Ni3AuZn2", "space_group": "P4/mmm", "property": "relaxed structure and formation energy", "method": {"name": "r²SCAN", "program": "dft", "known_error": "On alloys and other crystals with few anions or none in our tests, it missed measured formation enthalpies by 0.05 eV per atom and volumes by 1.5% on average. Its competing phases and elements may have used any of our builds. Put on one zero, their energies agreed within 0.13 meV per atom in nine of ten, but about one magnetic run in fifty ended in another state."}, "notes": ["A learned potential took the relaxation's first steps, and DFT finished it. No distortion of lower symmetry was looked for, except any that an order of spins or orbitals brings, so the crystal may be unstable against one.", "The values with spin–orbit coupling rest on a further run, with no atom moved. All the others leave it out.", "The hull is built from a list of measured and predicted phases of these elements, in the same method. Most of those were relaxed by a learned potential and then loosely by DFT, which in a few left the potential's cell as it was.", "In our tests the cohesive energies of 22 transition metals missed by 0.4 eV per atom on average, and a compound carries its elements' errors in proportion.", "The states at the Fermi level are averaged over about 0.1 eV.", "A label such as Ni1 counts that element's sites, in the structure's order.", "The formation energy is relative to ferromagnetic fcc Ni, fcc Au and hcp Zn.", "Our list of phases has no other structure of this formula, so none was compared."], "structure": {"cell": {"a": 2.831, "c": 9.238}, "sites": [["Ni", "1a", 0, 0, 0], ["Ni", "2g", 0, 0, 0.3088], ["Au", "1d", 0.5, 0.5, 0.5], ["Zn", "2h", 0.5, 0.5, 0.1577]], "relaxed_in": "r²SCAN", "before_relaxation": {"source": "a calculated one from the Alexandria database", "space_group": "P4/mmm", "cell": {"a": 2.966, "c": 8.799}, "sites": [["Ni", "1a", 0, 0, 0], ["Ni", "2g", 0, 0, 0.31], ["Au", "1d", 0.5, 0.5, 0.5], ["Zn", "2h", 0.5, 0.5, 0.1588]]}}, "values": {"formation_energy_eV_per_atom": -0.125, "energy_above_hull_meV_per_atom": 49, "cohesive_energy_eV_per_atom": 3.51, "band_gap_eV": 0.0, "states_at_fermi_level_per_eV_per_atom": 0.4, "unenhanced_sommerfeld_coefficient_mJ_per_K2_per_mol_of_atoms": 0.94, "density_g_per_cm3": 11.3, "volume_Å3_per_atom": 12.34, "magnetic_order": "none", "formation_energy_with_spin_orbit_eV_per_atom": -0.133, "band_gap_with_spin_orbit_eV": 0.0, "states_at_fermi_level_with_spin_orbit_per_eV_per_atom": 0.41, "dimensions_of_bonding": 3, "is_polar": false, "nearest_neighbours_Å": {"Ni–Zn": 2.44, "Ni–Au": 2.67}, "neighbours": {"Ni1": "8 Zn at 2.48 Å and 6 Ni (4 at 2.83 and 2 at 2.85 Å)", "Ni2": "4 Zn at 2.44 Å, 4 Au at 2.67 Å and 5 Ni (4 at 2.83 and 1 at 2.85 Å)", "Au": "8 Ni at 2.67 Å and 4 Au at 2.83 Å", "Zn": "8 Ni (4 at 2.44 and 4 at 2.48 Å) and 5 Zn (4 at 2.83 and 1 at 2.91 Å)"}, "shortest_distances_of_other_pairs_Å": {"Au–Zn": 3.16}, "lowest_mixture_of_other_formulas": [{"formula": "NiZn", "space_group": "P4/mmm", "share_of_atoms": 0.556, "formation_energy_eV_per_atom": -0.254, "structure_is_from": "the Materials Project"}, {"formula": "Au3Zn", "space_group": "Cmce", "share_of_atoms": 0.222, "formation_energy_eV_per_atom": -0.149, "structure_is_from": "the Materials Project"}, {"formula": "Ni", "share_of_atoms": 0.222}], "energy_above_that_mixture_meV_per_atom": 49}, "notes_on_the_results": {"notes": ["No lower state came from starting with parallel or opposed spins."]}, "run_times": {"relaxation_and_ground_state": ["The learned potential PET-OMat, first guess at the structure, which DFT may not use (6 atoms): 9 s on 4 vCPUs (Intel Xeon).", "r²SCAN single point, 13 runs: from 7 s (6 atoms, 484 k-points, light settings) to 37 s (12 atoms, 256 k-points, spin-polarised, light settings) on 4 vCPUs, summing to 3.4 min.", "r²SCAN relaxation (6 atoms, 486 k-points, 9 steps): 24 s on 4 vCPUs (AMD EPYC).", "r²SCAN single point with band energies (6 atoms, 588 k-points, bands at 256 k-points): 22 s on 4 vCPUs (AMD EPYC).", "r²SCAN single point with density of states (6 atoms, 288 k-points, 2,304-point k-mesh for the density of states): 14 s on 4 vCPUs (AMD EPYC).", "r²SCAN+SOC single point with density of states (6 atoms, 288 k-points, 2,304-point k-mesh for the density of states): 17 s on 16 vCPUs (AMD EPYC).", "Together these used 23 vCPU-minutes."]}}